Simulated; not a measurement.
{"formula": "AgSbS", "space_group": "Pnma", "property": "Seebeck coefficient against doping and temperature", "of": {"carriers": "electrons"}, "method": {"name": "Boltzmann equation at a constant relaxation time, on HSE06's bands with spin–orbit coupling, as our own script fitted them to its levels and r²SCAN's", "program": "The DFT code and BoltzTraP2 26.3.1", "known_error": "In our tests on 16 doped crystals with gaps under 1 eV in r²SCAN, it missed 66 measured coefficients by 20 μV/K in the median, and nine in ten by under 70."}, "notes": ["BoltzTraP2 interpolated the bands from 247 k-points that symmetry leaves distinct, and misses further points near the edges by about 1 meV.", "Each mass is that of one parabolic band with as many electrons and the same conductivity or Seebeck coefficient. Those are of the electrons alone, and count the undoped crystal's own among them.", "While one sign of carrier conducts, the coefficient depends on how the relaxation time changes with energy, and not on its length. The second set of values has scattering in proportion to the density of states, which in doped crystals missed measurements by more, nearly always falling short, and sometimes had the wrong sign.", "The highest power factor is sought among the dopings of 10¹⁷ to 10²¹ per cm³ that give the coefficient the carriers' own sign, and leave the Fermi level within 0.5 eV of the gap.", "Doping only moves the Fermi level in the static crystal's bands, which is crude at 10²¹ per cm³. Phonon drag and polarons are left out, and whether the crystal can be so doped or so heated isn't calculated.", "The remaining notes are on the crystal's structure and ground state.", "r²SCAN+rVV10 puts Cu's and Ag's filled d levels too high, so such a compound's gap is typically 0.6 to 1.1 eV too narrow, and can close."], "caution": "Some of these results are doubtful; see the notes after them.", "values": {"net_doping_per_cm3": [1e+18, 1e+19, 1e+20, 1e+21], "seebeck_coefficient_microvolt_per_K": {"300 K": [-520, -323, -132, -22], "600 K": [-585, -392, -197, -45], "900 K": [-288, -419, -237, -67]}, "seebeck_coefficient_with_scattering_by_density_of_states_microvolt_per_K": {"300 K": [-500, -303, -119, -12], "600 K": [-557, -372, -178, -24], "900 K": [-174, -389, -213, -36]}, "seebeck_coefficient_by_axis_microvolt_per_K": {"a": {"300 K": [-497, -300, -130, -50], "600 K": [-588, -427, -247, -89], "900 K": [230, -420, -310, -119]}, "b": {"300 K": [-524, -326, -133, -21], "600 K": [-587, -392, -197, -42], "900 K": [-402, -424, -235, -63]}, "c": {"300 K": [-514, -316, -126, -10], "600 K": [-575, -383, -188, -26], "900 K": [-229, -403, -223, -48]}}, "conductivity_over_relaxation_time_1e18_per_ohm_m_s": {"300 K": [0.066, 0.66, 6.4, 54], "600 K": [0.063, 0.62, 6.1, 53], "900 K": [0.15, 0.61, 5.9, 51]}, "conductivity_over_relaxation_time_by_axis_1e18_per_ohm_m_s": {"a": {"300 K": [0.0081, 0.079, 0.65, 18], "600 K": [0.0079, 0.077, 0.79, 18], "900 K": [0.054, 0.1, 1.0, 19]}, "b": {"300 K": [0.15, 1.5, 14, 120], "600 K": [0.14, 1.4, 14, 110], "900 K": [0.29, 1.4, 13, 110]}, "c": {"300 K": [0.045, 0.45, 4.2, 27], "600 K": [0.041, 0.4, 3.9, 26], "900 K": [0.093, 0.38, 3.5, 24]}}, "undoped_seebeck_coefficient_microvolt_per_K": {"600 K": -136, "900 K": -118}, "undoped_seebeck_coefficient_with_scattering_by_density_of_states_microvolt_per_K": {"600 K": 191, "900 K": -6}, "undoped_seebeck_coefficient_by_axis_microvolt_per_K": {"a": {"600 K": 562, "900 K": 386}, "b": {"600 K": -306, "900 K": -287}, "c": {"600 K": -112, "900 K": -46}}, "undoped_conductivity_over_relaxation_time_1e18_per_ohm_m_s": {"600 K": 0.007, "900 K": 0.13}, "undoped_conductivity_over_relaxation_time_by_axis_1e18_per_ohm_m_s": {"a": {"600 K": 0.0031, "900 K": 0.065}, "b": {"600 K": 0.013, "900 K": 0.23}, "c": {"600 K": 0.0046, "900 K": 0.084}}, "undoped_carriers_of_each_sign_per_cm3": {"600 K": 6.4e+16, "900 K": 1.3e+18}, "fermi_level_above_the_conduction_band_bottom_eV": {"300 K": [-0.1, -0.04, 0.05, 0.34], "600 K": [-0.24, -0.12, 0.02, 0.33], "900 K": [-0.35, -0.22, -0.03, 0.32]}, "conductivity_mass_in_electron_masses": {"300 K": [0.43, 0.43, 0.44, 0.52], "600 K": [0.45, 0.45, 0.46, 0.54], "900 K": [0.47, 0.47, 0.48, 0.56]}, "seebeck_mass_in_electron_masses": {"300 K": [1.2, 1.2, 1.1, 0.74], "600 K": [1.1, 1.1, 1.0, 0.75], "900 K": [0.97, 0.97, 0.94, 0.77]}, "highest_power_factor_over_relaxation_time_1e10_W_per_m_K2_s": {"300 K": 12, "600 K": 25, "900 K": 38}, "doping_at_that_power_factor_per_cm3": {"300 K": 7e+19, "600 K": 2e+20, "900 K": 3e+20}, "seebeck_coefficient_at_that_power_factor_microvolt_per_K": {"300 K": -165, "600 K": -160, "900 K": -162}, "gap_of_these_bands_eV": 0.7}, "structure": {"cell": {"a": 12.358, "b": 4.201, "c": 6.147}, "sites": [["Ag", "4c", 0.1783, 0.25, 0.0322], ["Sb", "4c", 0.0155, 0.25, 0.3434], ["S", "4c", 0.3328, 0.25, 0.3035]], "relaxed_in": "r²SCAN+rVV10", "starting_structure": "a calculated one from the Alexandria database"}, "ground_state": {"method": "r²SCAN+rVV10", "program": "dft", "energy_above_hull_meV_per_atom": 72, "magnetic_order": "none"}, "notes_on_the_results": {"notes": ["The bands are r²SCAN's, corrected by a fit to HSE06's own levels at 50 k-points. Near the edges the fit misses a point that is left out of it by about 9 meV, on average.", "The bands have a gap of 0.70 eV, against a gap of 0.27 eV in r²SCAN with spin–orbit coupling. HSE06 was made self-consistent on a thin k-mesh, which can widen a narrow gap by about 0.05 eV.", "Within 0.3 eV of their bottom, the conduction bands have minima at the zone-boundary point k = (0.5, 0, 0.5) (one valley, shared by 2 bands) and at Γ (one valley, 0.10 eV higher). Here k is in the reciprocal axes of the conventional cell. Near the valence band's top the fit misses one of HSE06's own levels by 29 meV. Valleys with a barrier of under 15 meV between them count as one.", "The undoped crystal's own electrons and holes change the coefficient by 10 μV/K or more up to 10¹⁹ per cm³ at 900 K, and the second set's often at heavier doping and lower temperature too. Those values hang on the gap, and on giving electrons and holes the same relaxation time.", "The undoped values hang on the gap, and the coefficient above all on the assumption that electrons and holes have the same relaxation time. At 600 K the two sets disagree even in its sign, so the bands alone don't settle it. At 600 K they hold only for a perfect crystal, since a real one's defects can outnumber so few carriers. At 300 K the gap is too wide for the sums to give them.", "The values without an axis are for grains of all orientations side by side. It can conduct under 5% as well along a as it does at best, so the coefficient there is of little use, and a few carriers of the other sign can set it."]}, "run_times": {"this_property": ["r²SCAN single point, 2 runs (12 atoms): 9 s (30 k-points) and 10 s (150 k-points) on 4 vCPUs.", "r²SCAN single point with band energies, 4 runs (12 atoms, 72 k-points): from 10 s (bands at 17 k-points) to 36 s (bands at 101 k-points) on 4 vCPUs, summing to 70 s.", "r²SCAN+SOC single point with band energies, 8 runs (12 atoms, 64 k-points): from 16 s (bands at 8 k-points) to 34 s (bands at 61 k-points) on 16 vCPUs (AMD EPYC), summing to 3.4 min.", "Gaussian-process model of a hybrid's correction to the bands, 4 runs: 1 s each on 4 vCPUs (Intel Xeon), summing to 4 s.", "HSE06+SOC single point with band energies, 4 runs (12 atoms, 18 k-points, light settings): from 49 s to 73 s (both of those: bands at 9 k-points) on 32 vCPUs (AMD EPYC), summing to 4.2 min.", "BoltzTraP2, band interpolation and Boltzmann transport (12 atoms, 9 bands, 247 irreducible k-points): 3 s on 4 vCPUs (Intel Xeon).", "BoltzTraP2, band interpolation and search for valleys (12 atoms, 9 bands, 247 irreducible k-points): 2 s on 4 vCPUs (Intel Xeon).", "Together these used 3.3 vCPU-hours."]}}